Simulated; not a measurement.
{"formula": "NiRuRhPt", "space_group": "I-4m2", "property": "altermagnetism and spin splitting", "method": {"name": "r²SCAN", "program": "dft", "known_error": "Its classing of a given order agreed with a second analysis for all 137 antiferromagnets in our tests, so it is as sure as the calculated order and structure."}, "notes": ["In the calculated order, spins are opposed in half of the Ni–Ni pairs at 3.74 Å and in half at 4.62 Å. The real crystal's pattern can be another.", "The values leave out spin–orbit coupling."], "caution": "The crystal's structure or ground state is in some doubt; see the notes after the results.", "values": {"is_altermagnet": false, "largest_spin_moment_within_a_sphere_μB": 0.48}, "structure": {"cell": {"a": 3.745, "c": 7.573}, "sites": [["Ni", "2a", 0, 0, 0], ["Ru", "2b", 0, 0, 0.5], ["Rh", "2c", 0, 0.5, 0.25], ["Pt", "2d", 0, 0.5, 0.75]], "relaxed_in": "r²SCAN", "starting_structure": "a calculated one from the Alexandria database"}, "ground_state": {"method": "r²SCAN", "program": "dft", "energy_above_hull_meV_per_atom": 72, "magnetic_order": "antiferromagnetic"}, "notes_on_the_results": {"notes": ["It isn't an altermagnet, since a translation takes one spin's atoms to the other's, which makes the two spins' bands the same at every k-point. None of the orders that were searched is one.", "The remaining notes are on the crystal's structure and ground state.", "Only some starts reach its moments, and DFT often gives such a metal moments that the real one lacks, so this one's may not be real."]}}